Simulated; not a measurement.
{"formula": "TlBi2", "space_group": "P6/mmm", "property": "orbital make-up of the electronic states", "method": {"name": "r²SCAN+rVV10, with Löwdin's projections of the states", "program": "our DFT code", "known_error": "In our tests on 61 crystals, our DFT code and VASP agreed within 0.05 eV on a centre and 1 point on a share nine times in ten, but another choice of orbitals often changes a share by 10 to 60% of itself, and typically moves a centre by 0.1 eV, or by 0.3 for an early metal's d and 0.7 for a metal's p."}, "notes": ["Our DFT code projects the states on free atoms' orbitals, made orthogonal by Löwdin's method, and our own script averages over energy, so counts and shares are approximate.", "A shell's centre is the mean energy of the middle 80% of its filled states, over all its element's atoms, and its marks are the means around their 10% and 90% points. Its count includes its share of the bonds, so a formally empty shell has one too.", "Energies are from the Fermi level, and states are counted down to −17 eV. A shell may have gaps between its marks, so its centre is a mean and needn't be a level. Weight in a distant band can pull a mark far out, and the centre too.", "Densities of states are of both spins, and are converged to about 5%, except beside narrow peaks and in dips. Those at the Fermi level are averaged over about 0.1 eV, so beside a steep edge they take in its tail.", "The rest of the states lies in shells that aren't named, such as most elements' outer s, or in no orbital, as between the atoms.", "These states are calculated without spin–orbit coupling, which would split Bi 6p and Tl 6p."], "values": {"filled_shells": {"Tl 6s": {"electrons_per_atom": 1.8, "centre_eV": -5.86, "lower_mark_eV": -7.6, "upper_mark_eV": -2.2}, "Tl 6p": {"electrons_per_atom": 1.4, "centre_eV": null, "lower_mark_eV": null, "upper_mark_eV": -0.5}, "Bi 6s": {"electrons_per_atom": 1.9, "centre_eV": -10.89, "lower_mark_eV": -12.7, "upper_mark_eV": -5.9}, "Bi 6p": {"electrons_per_atom": 3.0, "centre_eV": -2.75, "lower_mark_eV": -7.3, "upper_mark_eV": -0.7}}, "states_at_the_fermi_level_per_eV_per_atom": 0.46, "mean_states_per_eV_per_atom_in_ranges_from_the_fermi_level": {"−1.5 to 0 eV": 0.45, "−0.3 to 0 eV": 0.42, "0 to 0.3 eV": 0.53, "0 to 1.5 eV": 0.55}, "shares_at_the_fermi_level_percent": {"Bi 6p": 64, "Tl 6p": 23, "Bi 6s": 6, "Tl 6s": 3, "the rest": 3}, "states_at_the_fermi_level_per_eV_per_atom_of_its_element": {"Tl 6s": 0.041, "Tl 6p": 0.32, "Bi 6s": 0.044, "Bi 6p": 0.44}}, "structure": {"cell": {"a": 5.666, "c": 3.369}, "sites": [["Tl", "1a", 0, 0, 0], ["Bi", "2d", "1/3", "2/3", 0.5]], "relaxed_in": "r²SCAN+rVV10", "starting_structure": "a calculated one from the Materials Project"}, "ground_state": {"method": "r²SCAN+rVV10", "program": "our DFT code", "energy_above_hull_meV_per_atom": 18, "magnetic_order": "none"}, "notes_on_the_results": {"notes": ["Part of Tl 6p lies far down, among the s bands, which pull its lower mark down to −12.2 eV, and can pull its centre too, which comes out at −4.24 eV, so neither is given as a value.", "Within 1.5 eV of the Fermi level the density of states, per eV and atom and averaged over about 0.1 eV, is highest (0.62) at +0.80 eV. Within 1.5 eV of the Fermi level it is lowest (0.40) at −0.70 eV."]}, "run_times": {"this_property": ["Our DFT code, r²SCAN+rVV10 single point with density of states (3 atoms, 539 k-points, 3,724-point k-mesh for the density of states): 15 s on 4 vCPUs (AMD EPYC)."]}}